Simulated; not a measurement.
{"formula": "ZnTe", "space_group": "F-43m", "property": "pair of antisites", "of": {"defect": "Te and Zn on each other's sites", "charge": 0}, "method": {"name": "r²SCAN+rVV10 supercell, relaxed in a fixed cell", "program": "dft", "known_error": "It wasn't checked against measurement; in seven tests a larger cell changed it by up to 0.34 eV, and may change it by more where the two atoms aren't neighbours or leave their sites."}, "notes": ["Two nearby atoms of unlike elements, from among Te and Zn, were exchanged in a supercell of 64 atoms that repeats every 12.2 Å, and all atoms were relaxed in the fixed cell.", "Only the neutral defect was calculated, though in a crystal with a gap a charged one may cost less.", "The values leave out spin–orbit coupling.", "The remaining notes are on the crystal's structure and ground state.", "The gap in r²SCAN+rVV10 is typically 20 to 30% too narrow, by our tests.", "With spin–orbit coupling a gap in r²SCAN+rVV10 is usually too narrow, so it needn't be nearer the real one than the gap without."], "values": {"energy_to_exchange_two_nearby_atoms_eV": 5.56}, "structure": {"cell": {"a": 6.082}, "sites": [["Zn", "4a", 0, 0, 0], ["Te", "4c", 0.25, 0.25, 0.25]], "relaxed_in": "r²SCAN+rVV10", "starting_structure": "a measured one from the Crystallography Open Database"}, "ground_state": {"method": "r²SCAN+rVV10", "program": "dft", "energy_above_hull_meV_per_atom": 0, "magnetic_order": "none"}, "notes_on_the_results": {"notes": ["The pair is Te–Zn (2.63 Å), whose exchange takes 5.56 eV.", "The mean distance to the atoms that were nearest to each site goes from 2.63 to 2.53 Å with Zn on Te's site and from 2.63 to 2.89 Å with Te on Zn's site.", "It has a moment of 2.00 μB. The crystal's gap in r²SCAN+rVV10 is 1.83 eV, and the swap leaves 2.0 electrons in it, about 0.7 eV above the valence band, and 4.0 empty states in it, about 1.4 eV above the valence band (from 1.1 to 1.6 eV in this cell). Further empty levels lie down to about 0.1 eV under the conduction band, and further filled levels lie up to about 0.1 eV above the valence band.", "A learned potential (PET-OMat) gave DFT its first guess, and found no other low minimum by pushing the atoms around this pair, leaving aside any in which it goes back."]}, "run_times": {"this_property": ["The learned potential PET-OMat, relaxations of a supercell with an antisite pair (64 atoms, 1 defect position): 22 s on 16 vCPUs (Intel Xeon).", "r²SCAN+rVV10 relaxation in a fixed cell, 3 runs (64 atoms, 4 k-points, 4 steps): from 86 s to 2.9 min (spin-polarised) on 16 vCPUs (AMD EPYC), summing to 6.1 min.", "r²SCAN+rVV10 single point, 3 runs (64 atoms, spin-polarised): from 66 s (4 k-points) to 10 min (3×3×3 k-mesh) on 16 vCPUs, summing to 13 min.", "r²SCAN+rVV10 single point, 2 runs (2 atoms): 3 s (128 k-points) and 4 s (864 k-points) on 4 vCPUs (Intel Xeon).", "Together these used 5.3 vCPU-hours.", "Its runs, timed or not, include those on the perfect crystal."]}}